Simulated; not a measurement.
{"formula": "CsPrS2", "space_group": "R-3m", "property": "point defect", "of": {"defect": "interstitial H"}, "method": {"name": "r²SCAN+rVV10 supercell at one k-point, searched from several starting structures in PBEsol, corrected for its size, and set against HSE06's band edges", "program": "VASP 6.6.1, with our DFT code for the band edges and the permittivity, and pydefect 0.10.1 for the correction", "known_error": "Hydrogen's levels were 0.07 eV from measured ones on average in eight semiconductors, though in wide gaps it came out deep where a shallow state is also seen; formation energies were 0.5 eV off for Schottky and Frenkel pairs, nearly all in halides, and a like calculation of neutral oxygen vacancies was 0.8 eV off."}, "notes": ["Charges from +1 to −1 were calculated, in a supercell of 48 atoms whose images lie 12.0 Å apart. There, at one mean-value k-point, away from Γ, VASP relaxed ten defect structures with PBEsol, and then, with r²SCAN+rVV10, the best at each charge that the defect held. A relaxation stops, often at its first step in the second functional, once it is predicted to gain under 4 meV more in the first or 8 meV in the second, and that gain is counted. One that runs out of steps may have up to 50 meV left. The size correction (after Kumagai and Oba) uses a static permittivity of 8.7 to 14.5 by axis.", "Only its likeliest places were calculated, so a lower one may have been missed. Only the nearest neighbours are listed, so longer bonds may be left out. HSE06 often makes so wide a gap too narrow, by a few tenths of an eV or, in the widest, by over 2 eV, so levels may lie further from one edge or both than is given, and one just inside the true gap may be missed. The edges' error also passes into the formation energies of charged states, and of those with a shallow or localised carrier.", "The remaining notes are on the crystal's structure and ground state.", "Pr is calculated as trivalent, with its 4f electrons held in the core, so their moment and levels are left out. Its PAW file is pslibrary's, regenerated with an added f projector that was set by agreement with VASP.", "The gap in r²SCAN+rVV10 is usually too narrow, but the 4f levels that are left out, above all Pr's and Tb's, can really lie inside a wide gap, and make the real one narrower still."], "caution": "Some of these results are doubtful; see the notes after them.", "values": {"host_band_gap_eV": 3.01, "stable_charges": [1, -1], "transition_levels": [{"charges": "+1/-1", "above_valence_band_eV": 2.08, "below_conduction_band_eV": 0.92}], "formation_energy_with_fermi_level_at_valence_band_top_eV": {"+1": -0.2, "-1": 3.98}, "formation_energy_with_fermi_level_in_mid_gap_eV": 1.31, "growth_for_these_energies": {"favours_the_defect": "most", "chemical_potentials_from_elements_at_0_K_eV": {"H": -0.71}, "in_equilibrium_with": ["H₂ gas at 1000 K and 1 bar"]}}, "structure": {"cell": {"a": 4.242, "c": 24.194}, "sites": [["Cs", "3a", 0, 0, 0], ["Pr", "3b", 0, 0, 0.5], ["S", "6c", 0, 0, 0.23]], "relaxed_in": "r²SCAN+rVV10", "starting_structure": "a calculated one from the Materials Project"}, "ground_state": {"method": "r²SCAN+rVV10", "program": "our DFT code", "energy_above_hull_meV_per_atom": 0, "magnetic_order_without_4f_moments": "none"}, "notes_on_the_results": {"notes": ["Aligned by the mean electrostatic potential, HSE06's valence-band top lies 0.38 eV below r²SCAN+rVV10's, and its conduction-band bottom 0.21 eV above r²SCAN+rVV10's, whose gap is 2.42 eV with the supercell's settings. The 4f electrons of Pr are held in the core, so any band edge, level or trapping that they would bring is left out. Unless it is said below, a deep level stays put while those edges move, so its depth changes by that edge's shift.", "The level (+1/−1) takes more than one electron at once (negative U), and there the charge 0 lies 0.26 eV higher with its electron self-trapped (and its self-interaction taken out).", "At a charge of +1, it has 1 S at 1.36 Å. At a charge of −1, it has 1 Pr at 2.21 Å and 3 Cs at 2.77 Å.", "The following capture's numbers are only for information, and aren't settled, since one of its two states is never stable. At a charge of 0 the defect can capture a hole from the valence-band top, which frees 2.35 eV. The atoms then move, by 4.5 amu^½ Å in mass-weighted distance, and give 1.33 eV to phonons, so the emission peaks at 1.01 eV. Of that relaxation, 0.21 eV is the correction for the cell's size, mostly for the ions' polarisation beyond it. The motion and its forces are only those within the cell. By the forces that set off that motion, the phonons' mean energy is 130 meV, and so the Huang–Rhys factor is 10. That makes the band 0.98 eV wide at half its height in the cold, and 0.99 eV at 300 K. The two states' parabolas cross 0.19 eV up, which is the classical barrier to capture without light. Any error in HSE06's gap passes into these energies. This capture is at the level (+1/0), 2.35 eV above the valence-band top and 0.66 eV below the conduction-band bottom. That isn't among the levels above, since the state at a charge of 0 misses being stable by 0.26 eV where it comes nearest. In that state the electron traps itself. 34% of its orbital is on one S, with 22% on one H and 11% on one Pr nearby. The S's bond to H, of 1.36 Å, lengthens by 0.32 Å, its 3 bonds to Pr, of 3.03 to 3.20 Å, shorten by between 0.09 and 0.20 Å, and its 3 bonds to Cs, of 3.49 to 3.57 Å, shorten by between 0.00 and 0.04 Å.", "With the Fermi level at the valence-band top, the formation energy is 2.15 eV at a charge of 0. By these runs that charge is never stable.", "H₂ is taken as no richer than at 1000 K and 1 bar, and all else is at 0 K. Steam and hydrogen's other gaseous compounds are counted only as solids at 0 K, so in a crystal that hydrogen reduces easily the true formation energy is higher. With the Fermi level less than 0.20 eV above the valence-band top its energy is below zero, so it would form until it had pushed the Fermi level back.", "Another form of this crystal is 3 meV per atom lower, so this one may be unstable to a distortion that this supercell can't hold."]}, "run_times": {"this_property": ["Our DFT code, r²SCAN single point, 2 runs (4 atoms): 6 s (81 k-points) and 9 s (392 k-points) on 4 vCPUs (Intel Xeon).", "Our DFT code, r²SCAN single point with band energies, 3 runs (4 atoms): from 6 s (81 k-points, bands at 50 k-points) to 6 s (196 k-points, bands at 4 k-points) on 4 vCPUs (Intel Xeon), summing to 18 s.", "Our DFT code, HSE06 single point with band energies (4 atoms, 81 k-points, bands at 1 k-point): 16 s on 16 vCPUs (Intel Xeon).", "Our DFT code, r²SCAN DFPT Γ-point phonons, permittivity and Born charges with their ground state (4 atoms, 196 k-points, 256-point k-mesh for the field's response in a reduced basis, 672-point k-mesh for the sum of the electric susceptibility): 1.8 min on 16 vCPUs (Intel Xeon).", "pydefect, finite-size charge corrections, 13 runs: 2 to 3 s each on 4 vCPUs (AMD EPYC), summing to 30 s.", "Its runs, timed or not, include those on the perfect crystal, and any on an element, but not those behind its hull of competing phases."]}}